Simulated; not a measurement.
{"formula": "KLaSi(CN2)4", "space_group": "P2_12_12", "property": "phonon spectrum", "method": {"name": "harmonic phonons by finite displacements in r²SCAN", "program": "The DFT code for the forces and phonopy 4.13 for the interpolation, with our own scripts for the force constants and sums", "known_error": "In our tests of r²SCAN on insulators without moments, the highest optical frequency at Γ, without any longitudinal shift, was typically 1.3% from the measured one (91 crystals) and the entropy at 298 K 1.2% (62), with nine in ten within about 6 and 4%, but one soft polar mode was 30% too low."}, "notes": ["The force constants are from frozen waves at 8 distinct wavevectors, on a superlattice that is at least 13 Å across.", "The LO–TO splitting is from Born charges and ε∞ found by perturbation theory with r²SCAN.", "The sums over the modes are given whether or not the crystal survives to each temperature, and leave out anharmonicity and thermal expansion.", "An instability between the calculated wavevectors could be missed, as could a weak one to a uniform strain.", "The Debye temperature is that of a Debye spectrum with the same mean frequency, and can lie far from the usual one, which rests on the sound waves.", "The dispersion's lines are in the reciprocal axes of the conventional cell, and run from Γ up to the wave that doubles the primitive cell. A point with * is interpolated, which is least sure for the lowest branches, and can make a real mode imaginary. At ζ = 0 the longitudinal modes have their shift for that direction.", "Wavevectors q are in the reciprocal axes of the conventional cell.", "The remaining notes are on the crystal's structure and ground state.", "The gap in r²SCAN is typically 20 to 30% too narrow, by our tests."], "values": {"has_imaginary_modes": false, "highest_frequency_cm-1": 2286, "optical_frequencies_at_gamma_cm-1": [60, 66, 66, 76, 78, 78, 93, 99, 106, 112, 115, 120, 121, 127, 130, 140, 141, 149, 150, 151, 152, 160, 161, 165, 169, 173, 176, 178, 179, 194, 198, 207, 207, 212, 216, 226, 236, 272, 292, 310, 365, 367, 369, 372, 385, 391, 411, 540, 547, 599, 606, 609, 609, 610, 612, 613, 616, 617, 617, 617, 624, 642, 643, 729, 735, 760, 766, 776, 780, 813, 816, 1340, 1340, 1349, 1354, 1360, 1364, 1368, 1369, 2140, 2157, 2159, 2169, 2173, 2176, 2191, 2286], "frequencies_at_zone_boundary_cm-1": {"q = (1/2, 1/2, 0)": [39, 39, 50, 50, 57, 57, 68, 68, 101, 101, 107, 107, 110, 110, 122, 122, 130, 130, 135, 135, 148, 148, 148, 148, 162, 162, 167, 167, 172, 172, 189, 189, 191, 191, 214, 214, 214, 214, 235, 235, 281, 281, 332, 332, 373, 373, 379, 379, 404, 404, 542, 542, 604, 604, 609, 609, 611, 611, 614, 614, 619, 619, 621, 621, 644, 644, 732, 732, 764, 764, 781, 781, 820, 820, 1340, 1340, 1354, 1354, 1365, 1365, 1369, 1369, 2163, 2163, 2173, 2173, 2177, 2177, 2256, 2256], "q = (1/2, 0, 0)": [39, 39, 48, 48, 59, 59, 88, 88, 107, 107, 110, 110, 115, 115, 120, 120, 123, 123, 139, 139, 149, 149, 155, 155, 161, 161, 174, 174, 175, 175, 190, 190, 193, 193, 200, 200, 217, 217, 236, 236, 285, 285, 339, 339, 365, 365, 383, 383, 399, 399, 542, 542, 602, 602, 610, 610, 610, 610, 615, 615, 617, 617, 629, 629, 643, 643, 732, 732, 775, 775, 780, 780, 814, 814, 1343, 1343, 1350, 1350, 1364, 1364, 1369, 1369, 2155, 2155, 2166, 2166, 2175, 2175, 2258, 2258], "q = (0, 0, 1/2)": [41, 49, 53, 56, 68, 70, 79, 81, 87, 95, 101, 106, 115, 115, 119, 120, 131, 131, 132, 138, 146, 148, 150, 157, 158, 162, 172, 178, 179, 186, 195, 196, 198, 199, 208, 208, 211, 215, 232, 235, 279, 282, 328, 328, 374, 376, 381, 382, 396, 399, 543, 544, 602, 604, 608, 609, 610, 612, 615, 615, 617, 617, 619, 622, 642, 644, 731, 731, 761, 764, 778, 778, 836, 837, 1343, 1344, 1346, 1347, 1363, 1363, 1367, 1367, 2151, 2154, 2157, 2160, 2172, 2174, 2236, 2241], "q = (0, 1/2, 0)": [45, 45, 53, 53, 66, 66, 75, 75, 86, 86, 111, 111, 116, 116, 128, 128, 132, 132, 140, 140, 146, 146, 159, 159, 160, 160, 162, 162, 178, 178, 188, 188, 193, 193, 212, 212, 216, 216, 228, 228, 283, 283, 334, 334, 365, 365, 377, 377, 414, 414, 542, 542, 602, 602, 609, 609, 611, 611, 614, 614, 617, 617, 621, 621, 653, 653, 732, 732, 763, 763, 790, 790, 815, 815, 1343, 1343, 1357, 1357, 1364, 1364, 1368, 1368, 2154, 2154, 2166, 2166, 2180, 2180, 2283, 2283], "q = (1/2, 0, 1/2)": [49, 49, 52, 52, 86, 86, 92, 92, 99, 99, 110, 110, 118, 118, 121, 121, 123, 123, 131, 131, 152, 152, 154, 154, 165, 165, 174, 174, 177, 177, 184, 184, 197, 197, 205, 205, 216, 216, 259, 259, 279, 279, 313, 313, 374, 374, 376, 376, 397, 397, 542, 542, 602, 602, 610, 610, 611, 611, 615, 615, 618, 618, 624, 624, 643, 643, 731, 731, 766, 766, 780, 780, 828, 828, 1344, 1344, 1346, 1346, 1363, 1363, 1367, 1367, 2155, 2155, 2160, 2160, 2200, 2200, 2219, 2219], "q = (1/2, 1/2, 1/2)": [49, 49, 64, 64, 69, 69, 77, 77, 103, 103, 103, 103, 112, 112, 114, 114, 133, 133, 135, 135, 148, 148, 151, 151, 153, 153, 176, 176, 180, 180, 193, 193, 199, 199, 214, 214, 218, 218, 233, 233, 276, 276, 316, 316, 376, 376, 383, 383, 397, 397, 543, 543, 605, 605, 609, 609, 611, 611, 615, 615, 618, 618, 620, 620, 644, 644, 730, 730, 763, 763, 779, 779, 828, 828, 1344, 1344, 1348, 1348, 1364, 1364, 1368, 1368, 2163, 2163, 2175, 2175, 2193, 2193, 2213, 2213], "q = (0, 1/2, 1/2)": [54, 54, 62, 62, 73, 73, 88, 88, 94, 94, 105, 105, 112, 112, 117, 117, 136, 136, 139, 139, 142, 142, 155, 155, 163, 163, 169, 169, 178, 178, 188, 188, 199, 199, 212, 212, 232, 232, 240, 240, 277, 277, 312, 312, 372, 372, 375, 375, 402, 402, 542, 542, 603, 603, 609, 609, 611, 611, 615, 615, 617, 617, 620, 620, 649, 649, 731, 731, 763, 763, 781, 781, 831, 831, 1344, 1344, 1350, 1350, 1363, 1363, 1367, 1367, 2153, 2153, 2161, 2161, 2212, 2212, 2218, 2218]}, "dispersion_cm-1": {"(ζ, 0, 0)": {"ζ = 0": [0, 0, 0, 60, 66, 66, 76, 78, 79, 93, 99, 106, 112, 115, 120, 121, 127, 134, 140, 141, 149, 150, 151, 152, 161, 165, 168, 169, 173, 176, 178, 193, 194, 198, 207, 208, 212, 216, 226, 270, 272, 292, 310, 365, 369, 373, 377, 385, 391, 411, 540, 547, 599, 606, 609, 609, 610, 612, 613, 617, 617, 617, 624, 634, 642, 643, 729, 735, 766, 776, 779, 784, 813, 816, 1340, 1349, 1350, 1354, 1360, 1364, 1368, 1369, 2140, 2159, 2163, 2169, 2173, 2191, 2226, 2286], "ζ = 1/4*": [23, 31, 43, 53, 62, 66, 70, 84, 89, 99, 104, 112, 112, 116, 121, 124, 127, 132, 133, 143, 147, 148, 152, 159, 159, 166, 167, 171, 172, 181, 184, 189, 193, 198, 201, 203, 216, 216, 228, 256, 275, 293, 318, 362, 365, 367, 379, 385, 393, 407, 540, 545, 600, 604, 609, 609, 610, 611, 614, 617, 617, 617, 625, 633, 642, 643, 730, 734, 769, 777, 779, 783, 813, 815, 1340, 1348, 1349, 1350, 1363, 1364, 1368, 1369, 2145, 2160, 2164, 2168, 2171, 2185, 2236, 2278], "ζ = 1/2": [39, 39, 48, 48, 59, 59, 88, 88, 107, 107, 110, 110, 115, 115, 120, 120, 123, 123, 139, 139, 149, 149, 155, 155, 161, 161, 174, 174, 175, 175, 190, 190, 193, 193, 200, 200, 217, 217, 236, 236, 285, 285, 339, 339, 365, 365, 383, 383, 399, 399, 542, 542, 602, 602, 610, 610, 610, 610, 615, 615, 617, 617, 629, 629, 643, 643, 732, 732, 775, 775, 780, 780, 814, 814, 1343, 1343, 1350, 1350, 1364, 1364, 1369, 1369, 2155, 2155, 2166, 2166, 2175, 2175, 2258, 2258]}, "(0, ζ, 0)": {"ζ = 0": [0, 0, 0, 60, 66, 66, 76, 78, 79, 93, 99, 106, 113, 116, 120, 121, 130, 130, 141, 144, 149, 150, 152, 153, 159, 163, 165, 169, 173, 176, 178, 179, 194, 203, 207, 212, 216, 225, 237, 238, 272, 292, 310, 365, 367, 369, 373, 387, 411, 413, 540, 547, 599, 606, 609, 609, 610, 612, 613, 616, 617, 617, 617, 624, 643, 661, 729, 735, 760, 767, 780, 797, 813, 816, 1341, 1348, 1354, 1359, 1360, 1364, 1368, 1369, 2140, 2157, 2162, 2169, 2176, 2191, 2280, 2286], "ζ = 1/4*": [23, 31, 56, 61, 63, 63, 72, 75, 80, 96, 98, 111, 114, 115, 116, 129, 130, 133, 141, 142, 146, 150, 154, 157, 158, 162, 163, 165, 173, 176, 184, 185, 194, 199, 209, 212, 214, 225, 230, 233, 275, 292, 315, 359, 364, 367, 371, 384, 413, 413, 540, 545, 600, 604, 609, 609, 611, 611, 613, 615, 617, 617, 619, 623, 646, 659, 730, 734, 760, 765, 784, 795, 814, 816, 1341, 1346, 1355, 1358, 1362, 1364, 1368, 1368, 2145, 2158, 2163, 2168, 2175, 2187, 2281, 2285], "ζ = 1/2": [45, 45, 53, 53, 66, 66, 75, 75, 86, 86, 111, 111, 116, 116, 128, 128, 132, 132, 140, 140, 146, 146, 159, 159, 160, 160, 162, 162, 178, 178, 188, 188, 193, 193, 212, 212, 216, 216, 228, 228, 283, 283, 334, 334, 365, 365, 377, 377, 414, 414, 542, 542, 602, 602, 609, 609, 611, 611, 614, 614, 617, 617, 621, 621, 653, 653, 732, 732, 763, 763, 790, 790, 815, 815, 1343, 1343, 1357, 1357, 1364, 1364, 1368, 1368, 2154, 2154, 2166, 2166, 2180, 2180, 2283, 2283]}, "(0, 0, ζ)": {"ζ = 0": [0, 0, 0, 60, 66, 66, 78, 78, 79, 93, 99, 106, 112, 115, 121, 121, 127, 130, 140, 142, 149, 150, 151, 152, 159, 161, 166, 173, 173, 178, 179, 194, 198, 207, 207, 208, 212, 226, 235, 237, 272, 292, 310, 365, 367, 372, 379, 385, 391, 411, 540, 547, 599, 606, 609, 609, 610, 612, 613, 616, 617, 617, 617, 624, 642, 643, 729, 735, 760, 766, 776, 780, 816, 851, 1340, 1341, 1349, 1354, 1360, 1364, 1368, 1369, 2140, 2157, 2159, 2173, 2175, 2176, 2191, 2286], "ζ = 1/4*": [25, 31, 59, 60, 63, 68, 78, 81, 90, 94, 96, 103, 103, 113, 120, 121, 128, 132, 132, 140, 149, 150, 151, 158, 162, 164, 165, 170, 179, 180, 187, 196, 198, 206, 208, 210, 214, 222, 228, 237, 274, 289, 314, 349, 369, 379, 380, 383, 391, 407, 541, 546, 600, 605, 609, 609, 610, 612, 614, 616, 617, 617, 618, 623, 642, 643, 730, 734, 760, 765, 776, 780, 823, 847, 1341, 1342, 1347, 1351, 1361, 1364, 1367, 1368, 2144, 2157, 2160, 2165, 2173, 2175, 2207, 2271], "ζ = 1/2": [41, 49, 53, 56, 68, 70, 79, 81, 87, 95, 101, 106, 115, 115, 119, 120, 131, 131, 132, 138, 146, 148, 150, 157, 158, 162, 172, 178, 179, 186, 195, 196, 198, 199, 208, 208, 211, 215, 232, 235, 279, 282, 328, 328, 374, 376, 381, 382, 396, 399, 543, 544, 602, 604, 608, 609, 610, 612, 615, 615, 617, 617, 619, 622, 642, 644, 731, 731, 761, 764, 778, 778, 836, 837, 1343, 1344, 1346, 1347, 1363, 1363, 1367, 1367, 2151, 2154, 2157, 2160, 2172, 2174, 2236, 2241]}}, "density_of_states": {"bin_width_cm-1": 200, "percent_of_modes": [37, 17, 4, 22, 2, 0, 9, 0, 0, 0, 7, 2]}, "mean_frequency_cm-1": 594, "mean_frequency_by_element_cm-1": {"K": 100, "La": 131, "Si": 533, "C": 862, "N": 587}, "debye_temperature_of_the_mean_frequency_K": 1139, "widest_gap_cm-1": 771, "branch_groups": [{"branches": 42, "range_cm-1": [0, 294], "kinetic_energy_percent": {"N": 56, "K": 14, "La": 14, "C": 12}}, {"branches": 8, "range_cm-1": [310, 414], "kinetic_energy_percent": {"N": 64, "C": 23, "Si": 11}}, {"branches": 2, "range_cm-1": [540, 547], "kinetic_energy_percent": {"C": 60, "N": 40}}, {"branches": 12, "range_cm-1": [599, 634], "kinetic_energy_percent": {"C": 67, "N": 26}}, {"branches": 2, "range_cm-1": [642, 661], "kinetic_energy_percent": {"C": 54, "Si": 27, "N": 20}}, {"branches": 2, "range_cm-1": [729, 735], "kinetic_energy_percent": {"N": 73, "C": 27}}, {"branches": 4, "range_cm-1": [760, 797], "kinetic_energy_percent": {"N": 59, "Si": 30, "C": 11}}, {"branches": 2, "range_cm-1": [813, 851], "kinetic_energy_percent": {"N": 51, "Si": 42}}, {"branches": 8, "range_cm-1": [1340, 1369], "kinetic_energy_percent": {"N": 97}}, {"branches": 8, "range_cm-1": [2140, 2286], "kinetic_energy_percent": {"C": 68, "N": 32}}], "zero_point_energy_meV_per_atom": 110.4, "vibrational_free_energy_meV_per_atom": {"50 K": 110, "100 K": 108, "200 K": 97, "298 K": 80, "600 K": -2, "1000 K": -161}, "vibrational_entropy_J_per_K_mol_atoms": {"50 K": 2.0, "100 K": 6.3, "200 K": 13.7, "298 K": 19.6, "600 K": 32.3, "1000 K": 43.3}, "isochoric_heat_capacity_J_per_K_mol_atoms": {"50 K": 4.0, "100 K": 8.4, "200 K": 13.1, "298 K": 16.0, "600 K": 20.3, "1000 K": 22.6}, "isochoric_specific_heat_at_298_K_J_per_g_K": 0.655, "mean_on_site_force_constant_N_per_m": {"K": 28, "La": 182, "Si": 608, "C": 920, "N": 555}, "rms_displacement_along_one_axis_at_298_K_Å": {"K": 0.18, "La": 0.087, "Si": 0.094, "C": 0.116, "N": 0.138}, "rms_displacement_along_one_axis_at_0_K_Å": {"K": 0.072, "La": 0.035, "Si": 0.046, "C": 0.063, "N": 0.072}, "rms_displacement_by_axis_at_298_K_Å": {"K": {"a": 0.132, "b": 0.183, "c": 0.215}, "La": {"a": 0.098, "b": 0.078, "c": 0.085}, "Si": {"a": 0.109, "b": 0.085, "c": 0.086}, "C": {"a": 0.125, "b": 0.11, "c": 0.114}, "N": {"a": 0.157, "b": 0.122, "c": 0.133}}}, "structure": {"cell": {"a": 7.581, "b": 9.511, "c": 6.901}, "sites": [["K", "2a", 0, 0, 0.0812], ["La", "2b", 0, 0.5, 0.7409], ["Si", "2b", 0, 0.5, 0.2473], ["C", "4c", 0.1709, 0.2707, 0.3643], ["C", "4c", 0.2141, 0.7, 0.1258], ["N", "4c", 0.0999, 0.3873, 0.4059], ["N", "4c", 0.1365, 0.5858, 0.0873], ["N", "4c", 0.2106, 0.3073, 0.8462], ["N", "4c", 0.2364, 0.1604, 0.3291]], "relaxed_in": "r²SCAN", "starting_structure": "a calculated one from the Materials Project"}, "ground_state": {"method": "r²SCAN", "program": "dft", "energy_above_hull_meV_per_atom": 27, "magnetic_order": "none"}, "notes_on_the_results": {"notes": ["The optical frequencies at Γ are without the shift of the longitudinal modes, which takes none above the highest.", "The zone's boundary is listed only where a wave doubles the cell. The softest mode there has 48% of its kinetic energy on La and 30% on N."]}, "run_times": {"this_property": ["r²SCAN single point (30 atoms, 32 k-points): 36 s on 4 vCPUs (AMD EPYC).", "r²SCAN single point, 210 runs: from 10 s (30 atoms, 32 k-points) to 33 s (60 atoms, 16 k-points) on 16 vCPUs (AMD EPYC), summing to 73 min.", "r²SCAN DFPT permittivity and Born charges with their ground state (30 atoms, 24 k-points, further k-points of its own for the field's response): 5 s on one H100 GPU.", "phonopy, phonon spectrum and thermal properties from given force constants (30 atoms): 6 s on 4 vCPUs (AMD EPYC).", "phonopy, phonon density of states from given force constants (30 atoms): 3 s on 4 vCPUs (AMD EPYC).", "phonopy, phonon dispersion from given force constants (30 atoms): 2 s on 4 vCPUs (AMD EPYC).", "Together these used 20 vCPU-hours and 5 s of an H100."]}}